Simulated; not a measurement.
{"fragment": "CH3C(O)CHC(CH2)O", "formula": "C5H6O2", "face": "Ir(100)", "about": "Part of a network of reactions for the thermal atomic layer deposition of Ir on itself. The slab was cut from the crystal at rev-vdW-DF2's lattice (a = 3.859 Å), and is 7.7 Å thick, with its lowest 60% of atoms held. In rev-vdW-DF2 its surface energy is 22% above that of the lowest face that was tried, (111). In rev-vdW-DF2's tests of this slab with Cl, CO and an adatom, a finer k-mesh than the energies' moved an energy of adsorption by up to 0.009 eV (0.5%), a wider cell (where the site was the same) by 0.02 eV (0.9%), and more held layers by 0.06 eV (3.3%), where the percentages are of those energies' mean size. This face is as it was cut. A real clean Ir(100) takes on a denser, nearly hexagonal top layer, which many adsorbates undo, and which wasn't calculated.", "method": "Plane-wave PAW DFT. rev-vdW-DF2 made the structures and vibrations, from starts that learned potentials proposed, and r²SCAN+rVV10, optB88-vdW and RPBE are single points on those structures. optB88-vdW is close kin to rev-vdW-DF2, so their agreement shows little, and RPBE has no dispersion, so it binds large fragments too weakly. A star marks what is adsorbed. Each fragment is alone in its cell on a clean face, where a film that grows is crowded and rough. Energies are electronic, with no zero-point energy unless they say so. The slab is Ir80, with its lowest 48 atoms held, in a cell of 1.19 nm² by 25 Å, with a dipole correction. Its k-mesh is 2×2 shifted for structures and 3×3 shifted for energies, which are extrapolated from a Gaussian smearing of 0.2 eV. Each energy had a search for lower electronic states. rev-vdW-DF2's also tested for a magnet, and the other methods have spin only where it found one. Free molecules and solids were relaxed in rev-vdW-DF2 too, in cells and meshes of their own, and each method has one cutoff for them and the slab. Atoms count as bonded within 1.22 times the sum of their covalent radii plus 0.1 Å, and hollows of different stacking aren't told apart. Wavenumbers are with the slab held still, so by the reduced mass the stretch of a bond to one of its atoms is too low, by up to about half where that atom is much the lighter.", "search": "The learned potential PET-MAD relaxed 112 starts, which were made by docking it at random sites. It then tried 96 changes to the lowest. Another learned potential relaxed 144 more starts. DFT relaxed 5 of the proposed structures.", "known_errors": ["Against 9 binding energies of H, O and small molecules on Ru, Rh and Ir, derived from measurements, the mean absolute error was 0.33 eV (29% of the mean size) in rev-vdW-DF2, 0.49 (43%) in r²SCAN+rVV10, 0.33 (29%) in optB88-vdW and 0.29 (25%) in RPBE. In rev-vdW-DF2, all of them were too strong. RPBE's error is mostly that of NH₃ and two alkanes, which it binds too weakly or not at all. In rev-vdW-DF2, 7 differences between them of over 0.2 eV (0.61 on average) were 25% off, and 100% had the right sign. So rev-vdW-DF2 missed our pass mark (0.2 eV and 25%, with differences under 50% off and 85% right in sign). Trends between faces are barely tested. No measured case had a halogen, a precursor or a large ligand, or was on Mo or a compound.", "A random 75 early fragments were searched again, about three times as hard and from another seed. In rev-vdW-DF2 that found a state over 0.1 eV lower (3% of a mean formation energy) in 6 of them, by at most 0.8 eV. The larger ones among them had had about 50 to 65 starts on PET-MAD, where later ones have 112."], "first_starts_that_became_something_else_on_PET-MAD": {"cyclo[C(O)CH(C(CH3)(O))CH2]*": 6, "CH3C(O)CC(CH2)O* + H*": 1}, "formation_energy_eV": {"reaction": "5 CH4(g) + 2 H2O(g) → CH3C(O)CHC(CH2)O* + 9 H2(g)", "rev-vdW-DF2": 3.65, "r²SCAN+rVV10": 3.88, "optB88-vdW": 3.64, "RPBE": 6.43, "range": "2.79 eV, 63% of their mean size (0.24 eV without RPBE)", "signs": "agree"}, "in_rev-vdW-DF2": {"bonded": "C to 1 Ir (×3); O to 2 Ir (×2)", "bonds_to_the_slab_Å": {"C1–Ir(s)": [2.16], "O5–Ir(s)": [2.12, 2.19], "C6–Ir(s)": [2.12], "C8–Ir(s)": [2.18], "O13–Ir(s)": [2.13, 2.16]}, "own_bonds_Å": {"C1–C4": 1.44, "C4–O5": 1.36, "C4–C6": 1.45, "C6–C8": 1.52, "C8–C9": 1.52, "C8–O13": 1.42}, "bader_charge_e": -0.93, "bader_charges_e": {"C1": -0.1, "C4": 0.51, "O5": -1.0, "C6": -0.1, "C8": 0.4, "C9": 0.03, "O13": -0.93}, "work_function_eV": {"clean": 5.81, "with_it": 4.95}, "d_band_centre_of_the_bonded_atoms_when_clean_eV": -2.02, "largest_move_of_a_slab_atom_Å": 0.23, "wavenumbers_cm-1": "161 166 180 220 237 257 321 343 374 429 438 505 520 550 603 629 749 802 854 883 907 960 977 1013 1061 1118 1170 1220 1332 1346 1417 1418 1424 2924 2994 3004 3006 3039 3087", "poses_and_their_eV_above_it_on_the_structures_mesh": [["C to 1 Ir (×3); O to 2 Ir (×2)", 0.0], ["C to 1 Ir (×2); O to 2 Ir (×2)", 0.31], ["C to 1 Ir (×4); O to 2 Ir (×2)", 0.31], ["C to 1 Ir (×2); O to 2 Ir; O to 1 Ir", 0.32], ["C to 1 Ir (×3); O to 2 Ir; O to 1 Ir", 0.35]], "structure_Å": "C1 0.00 0.00 2.19; H2 -0.86 -0.55 2.58; H3 0.18 0.96 2.69; C4 1.17 -0.80 1.94; O5 1.00 -2.11 1.61; C6 2.57 -0.40 2.02; H7 2.83 0.41 2.71; C8 3.53 -1.57 1.91; C9 3.58 -2.51 3.11; H10 3.91 -1.93 3.99; H11 4.30 -3.32 2.92; H12 2.59 -2.94 3.31; O13 4.85 -1.16 1.60; Ir(s) -0.31 0.30 0.08; Ir(s) -0.38 -2.49 0.05; Ir(s) 2.60 -2.51 0.17; Ir(s) 2.46 0.32 0.02; Ir(s) 5.25 -2.55 0.04; Ir(s) 5.18 0.32 0.06"}, "run_times": ["a search for a fragment's poses with the learned potential PET-MAD (93 atoms): 831 s on 16 vCPUs (Intel Xeon).", "relaxations with a learned potential, and not DFT (93 atoms): 15 s on one shared H100.", "rev-vdW-DF2 relaxation of a slab, 6 runs (80 to 93 atoms): 58 to 254 s each on 16 vCPUs (AMD EPYC, Intel Xeon).", "rev-vdW-DF2 single point on a slab, with a search for lower electronic states, 3 runs (80 to 93 atoms): 29 to 800 s each on 16 vCPUs (AMD EPYC, Intel Xeon).", "r²SCAN+rVV10 single point on a slab, with a search for lower electronic states, 2 runs (80 to 93 atoms): 193 to 204 s each on 16 vCPUs (AMD EPYC).", "optB88-vdW single point on a slab, with a search for lower electronic states, 2 runs (80 to 93 atoms): 49 to 90 s each on 16 vCPUs (AMD EPYC).", "RPBE single point on a slab, with a search for lower electronic states, 2 runs (80 to 93 atoms): 56 to 75 s each on 16 vCPUs (AMD EPYC).", "rev-vdW-DF2 force constants of an adsorbate by finite differences in the DFT code, 3 runs (93 atoms): 620 to 1,971 s each on 16 vCPUs (AMD EPYC, Intel Xeon)."]}